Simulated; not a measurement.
{"formula": "NdMoReO8", "space_group": "P2_1/c", "property": "refractive index and optical absorption", "method": {"name": "r²SCAN by independent particles, moved to HSE06's gap, without excitons, local fields, phonons or spin–orbit coupling", "program": "our DFT code", "known_error": "We have no test with 4f electrons held in the core, and in our tests on 54 other crystals with direct gaps over 1.2 eV, it missed the refractive index measured below the gap by 3% on average."}, "notes": ["If p, d or f levels of Re form a band edge, spin–orbit coupling mixes them, which can brighten a weak or forbidden transition, though not one that parity forbids, and can shrink the spread between polarisations. The 4f electrons of Nd are held in the core, so every transition from or to them is missing, and the real crystal can absorb light below these onsets.", "The onsets share the error of HSE06's gap. In our tests on 35 oxides of early transition metals to which it gave over 4 eV, HSE06's gap was always wider than the measured one, mostly an edge of absorption, by 1.0 eV on average.", "The remaining notes are on the crystal's structure and ground state.", "Nd is calculated as trivalent, with its 4f electrons held in the core, so their moment and levels are left out. Its PAW file is pslibrary's, regenerated with an added f projector that was set by agreement with VASP.", "The gap in r²SCAN is usually too narrow, but the 4f levels that are left out, above all Pr's and Tb's, can really lie inside a wide gap, and make the real one narrower still.", "The ground state's values with spin–orbit coupling are our DFT code's without it, plus the changes that VASP finds in r²SCAN, since our DFT code can't add it with our PAW files that hold 4f electrons in the core."], "caution": "Some of these results are doubtful; see the notes after them.", "structure": {"cell": {"a": 6.214, "b": 9.854, "c": 13.16, "beta": 111.43}, "sites": [["Nd", "4e", 0.1809, 0.2383, 0.3754], ["Mo", "4e", 0.1547, 0.6647, 0.921], ["Re", "4e", 0.3726, 0.0093, 0.1533], ["O", "4e", 0.052, 0.1751, 0.5167], ["O", "4e", 0.077, 0.7219, 0.3093], ["O", "4e", 0.1656, 0.0004, 0.3725], ["O", "4e", 0.1577, 0.6033, 0.6513], ["O", "4e", 0.3034, 0.0755, 0.0238], ["O", "4e", 0.3638, 0.0745, 0.8078], ["O", "4e", 0.3933, 0.1376, 0.245], ["O", "4e", 0.4268, 0.7115, 0.0168]], "relaxed_in": "r²SCAN", "starting_structure": "a measured one from the Crystallography Open Database"}, "values": {"refractive_index_at_long_wavelengths": 1.91, "electronic_permittivity": 3.67, "refractive_index_at_589_nm": 1.96, "refractive_index_at_589_nm_by_polarisation": {"at 8° from a": 1.95, "along b": 1.96, "nearly perpendicular to the ab plane": 1.97}, "birefringence_at_long_wavelengths": 0.02, "birefringence_at_589_nm": 0.021, "abbe_number": 29, "onset_of_direct_absorption_at_1_per_μm_eV": 5.04, "onset_above_band_gap_eV": 0.09, "onset_of_direct_absorption_at_10_per_μm_eV": 5.43, "direct_absorption_at_589_nm_per_μm": 0, "efficiency_of_an_ideal_solar_cell_0.5_μm_thick_by_direct_absorption_percent": 0.0}, "ground_state": {"method": "r²SCAN", "program": "our DFT code", "energy_above_hull_meV_per_atom": 0, "magnetic_order_without_4f_moments": "none"}, "notes_on_the_results": {"notes": ["Every transition is moved up by 1.05 eV, which makes the least direct gap 4.96 eV, as in HSE06. That is also its band gap, to within 0.02 eV.", "The transition across r²SCAN's least direct gap, at Γ, is forbidden or nearly so: its Kane energy 2|p|²/m is under 0.01 eV. The first transition at that point whose mean Kane energy is 1 eV or more lies 0.99 eV higher.", "Some polarisation reaches 1 per μm at 5.02 eV, and at 5.15 eV all of them do, a spread of 0.13 eV. The first polarisation lies along b and the last at 40° from a, 90° apart.", "Up to 12 eV, the mean ε₂, smoothed by 0.1 eV, has peaks of 7.7 at 6.4 eV, 4.7 at 8.2 eV and 4.6 at 10.4 eV.", "Spin–orbit coupling, which is left out, narrows the least direct gap by an estimated 0.08 eV, and may move the onsets by as much."]}, "run_times": {"this_property": ["Our DFT code, HSE06 single point with band energies (44 atoms, 12 k-points, bands at 7 k-points): 7.7 min on 32 vCPUs (Intel Xeon).", "Our DFT code, r²SCAN single point with independent-particle optics (44 atoms, 24 k-points, 12-point k-mesh for the optics, 386 bands, k·p interpolation between the k-points): 82 s on 16 vCPUs (AMD EPYC).", "Our DFT code, r²SCAN single point with independent-particle optics (44 atoms, 24 k-points, 1 k-point for the optics, 142 empty bands): 37 s on 16 vCPUs (AMD EPYC).", "Together these used 4.6 vCPU-hours."]}}